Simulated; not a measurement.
{"material": "amorphous SiO₂/largely crystalline HfO₂ with an oxide layer of 50% Dy and 50% Pr", "family": "dipole layers between amorphous silica and largely crystalline hafnia", "design": {"dopant": "Pr", "codopant": "Dy", "share": 50}, "added_cations_1e14_per_cm2": {"Dy": 3.63, "Pr": 3.63}, "method": "Learned potentials made this structure. NEP89 quenched the two films, and PET-MAD relaxed them, and then, with every mass set to 25 u, melted the middle of the stack at 5000 K, held it at 3200 K for 4.5 ps, cooled it to 1400 K in 9 ps and then to 100 K, and relaxed it. r²SCAN in our DFT code at 500 eV (PAW, Γ point, dipole correction) then relaxed it for up to 12 steps, towards 0.12 eV/Å. Atoms tagged 0 stayed where the potentials put them, and those tagged 2 moved as one body. The undoped stacks' and crystalline oxides' values were calculated beforehand in our DFT code, with the same PAW files. A threshold shift is the vacuum step of a blank, which is the same stack with a layer of HfO₂, less this stack's. The learned potential is poor for open 4f shells, so it melted Y in place of Dy, and only the DFT relaxation tells the two apart. There Dy is trivalent, with its 4f electrons held in the core, so their levels are left out of the gap. The learned potential is poor for open 4f shells, so it melted La in place of Pr, and only the DFT relaxation tells the two apart. There Pr is trivalent, with its 4f electrons held in the core, so their levels are left out of the gap.", "check_against_measurements": "This method missed its check: for six elements, differences between mean shifts were 0.32 V off, where 0.25 was allowed and predicting no change gives 0.44. That supports a large change's direction, and not its size. The other quantities are unchecked. Measured with Dy alone, in other stacks: about −0.25 V from a 1 nm cap, of which an unknown share reached the interface (Van Elshocht et al., Journal of Vacuum Science and Technology B 27, 209, 2009). No measured shift was compared for Pr.", "limits": "There is no silicon channel, gate metal or fixed charge, and the layer was put at the interface by hand. The potentials have no explicit long-range electrostatics. PET-MAD's energies favour large dipoles more than r²SCAN's do, so it probably exaggerates differences between layers. The slab's free faces can set its gap. The melt's height is fixed by an assumed volume for each oxide, which the added thickness mostly repeats.", "note": "This is one small glass. Its step scatters from glass to glass by 0.6 to 1.2 V, depending on the layer, so only the mean of many is a prediction. A state's shares are as our DFT code divides it among the atoms, and another division would give other shares.", "caution": "Some of these results are doubtful; see the notes after them.", "zero_of_the_shifts": "The blank only adds HfO₂ to HfO₂, which should shift nothing, yet its vacuum step lies 0.26 ± 0.05 V from that of the stack with no layer, for an unknown cause. So the zero of these shifts is unsure by about that much, and those from the blank were mostly more negative than the measured ones.", "threshold_shift_of_all_cells_V": {"mean": -0.549, "standard_error": 0.068, "cells": 128, "mean_from_the_stack_with_no_layer": -0.284}, "r2SCAN": {"vacuum_step_hafnia_less_silica_eV": -1.625, "slab_gap_eV": 3.755, "highest_filled_state_shares": {"O": 0.94, "Si": 0.03, "Hf": 0.01, "Pr": 0.0, "Dy": 0.02}, "lowest_empty_state_shares": {"O": 0.6, "Si": 0.01, "Hf": 0.2, "Pr": 0.11, "Dy": 0.07}, "threshold_shift_V": -0.02, "largest_force_left_eV_per_angstrom": 0.083, "dopants": {"Dy": {"effective_coordination_number": 5.42, "oxygen_bond_angstrom": 2.283, "share_of_its_oxygens_on_Si": 0.65, "share_of_its_oxygens_on_Hf": 0.29}, "Pr": {"effective_coordination_number": 6.0, "oxygen_bond_angstrom": 2.457, "share_of_its_oxygens_on_Si": 0.29, "share_of_its_oxygens_on_Hf": 0.75}}, "Si_O_Si_bridges": 43, "oxygens_on_one_Si": 11, "O_O_bonds": 0}, "structure_from_the_learned_potentials": {"cell_angstrom": [10.5, 10.5, 29.0], "elements": "O Si Si O O Si Si O O Si O O Si O O O O O Si O O O O O O O O O Si O O Si O O O Si Si O O O Si O O O Si O O Si O O Si Si Si O Si O O O O Si O O Si Si Si O Si Si O O O O O O Hf O Hf Hf O O O O Hf Hf O Hf O O O O O O Hf Hf O O Hf Hf O O Hf O O Hf Hf O O O O Hf Hf O O Hf O O Hf O O O O O Hf O O Hf O Hf O Hf O O O O Hf O O O Hf O O O O Hf O Pr Pr O O O O O O Dy O Pr Dy O O Dy Pr Dy O O", "tags": "01110100000101101000111101010101000000001111011110100011100101011101100111221122212122111222121122112212222111121121112212121211122222121122112111111111111111111111", "positions_angstrom": [[0.079, 10.281, 7.578], [6.049, 5.162, 12.728], [5.857, 6.297, 9.88], [1.1, 3.597, 9.762], [1.404, 2.57, 7.374], [6.913, 3.558, 8.942], [5.028, 10.358, 6.942], [2.867, 2.865, 5.264], [10.083, 4.404, 7.598], [9.795, 4.608, 5.986], [2.537, 8.238, 8.346], [5.618, 6.217, 11.567], [1.362, 2.436, 5.753], [8.92, 9.109, 11.641], [3.92, 9.379, 10.895], [9.0, 10.304, 5.419], [7.497, 7.091, 10.273], [5.268, 10.115, 8.522], [1.043, 3.939, 8.174], [8.203, 4.44, 5.635], [8.553, 9.212, 9.073], [5.026, 5.605, 13.921], [10.034, 2.799, 11.715], [0.545, 8.984, 9.992], [4.459, 1.349, 6.639], [0.861, 10.285, 12.263], [0.972, 0.906, 5.362], [2.818, 6.577, 12.428], [0.024, 10.211, 5.941], [5.548, 0.927, 15.199], [4.045, 9.175, 6.409], [6.012, 2.342, 11.409], [6.815, 3.069, 7.418], [0.403, 8.743, 5.419], [2.076, 5.134, 7.779], [9.358, 0.05, 8.63], [3.682, 5.298, 8.001], [0.218, 3.483, 5.226], [10.279, 6.094, 5.537], [7.656, 1.917, 5.3], [1.401, 6.496, 11.656], [0.432, 7.63, 12.252], [5.288, 7.73, 9.356], [2.195, 2.742, 12.168], [0.621, 7.326, 6.16], [4.293, 5.469, 9.503], [5.639, 3.668, 12.269], [5.162, 9.234, 9.881], [6.519, 9.487, 10.848], [2.228, 7.192, 5.949], [0.073, 9.088, 11.589], [4.264, 2.882, 6.11], [7.805, 0.562, 6.164], [8.265, 0.832, 7.709], [8.91, 2.193, 10.725], [5.864, 2.66, 9.84], [6.698, 5.129, 9.082], [6.435, 10.212, 6.16], [4.238, 3.925, 7.368], [2.027, 7.64, 15.733], [4.31, 6.599, 7.248], [1.364, 6.57, 10.045], [3.308, 7.849, 6.958], [0.984, 3.462, 11.373], [1.131, 7.819, 9.015], [9.627, 0.963, 9.945], [7.058, 3.302, 5.847], [7.892, 8.614, 10.432], [0.934, 4.966, 12.076], [5.545, 3.432, 5.231], [0.199, 7.421, 7.744], [7.588, 5.169, 13.176], [1.38, 6.233, 15.046], [3.828, 9.754, 13.647], [4.265, 3.737, 22.248], [0.383, 3.74, 23.723], [0.706, 5.196, 16.838], [7.889, 8.664, 15.911], [5.68, 5.492, 21.765], [3.151, 5.487, 21.96], [2.825, 0.236, 23.771], [7.956, 1.643, 17.264], [6.928, 1.986, 23.349], [8.379, 5.453, 19.569], [8.402, 5.488, 21.961], [6.929, 8.986, 23.349], [9.102, 8.818, 17.611], [4.186, 0.174, 20.139], [7.869, 2.628, 14.786], [8.074, 7.236, 23.772], [5.634, 3.74, 23.721], [5.678, 1.99, 21.763], [5.314, 2.035, 19.654], [1.68, 8.985, 23.35], [10.28, 1.881, 18.174], [8.488, 10.31, 14.901], [1.679, 5.486, 23.351], [4.266, 7.238, 22.25], [7.596, 1.804, 11.673], [1.602, 4.581, 18.6], [1.679, 1.986, 23.349], [0.384, 0.24, 23.722], [9.32, 3.683, 20.109], [9.516, 3.737, 22.249], [9.516, 7.239, 22.249], [0.383, 7.242, 23.725], [0.429, 1.991, 21.765], [9.167, 7.305, 20.13], [6.879, 6.484, 18.842], [8.413, 1.978, 19.256], [0.05, 7.92, 18.697], [3.152, 8.986, 21.961], [6.875, 3.341, 19.371], [2.99, 5.668, 19.749], [8.075, 0.236, 23.771], [4.002, 3.717, 20.078], [8.093, 4.76, 15.039], [6.366, 8.838, 17.116], [2.824, 7.234, 23.773], [3.151, 1.989, 21.96], [1.741, 7.256, 19.755], [8.401, 8.988, 21.96], [6.436, 2.329, 16.249], [2.825, 3.736, 23.774], [4.24, 7.273, 20.136], [9.515, 0.238, 22.247], [2.466, 1.808, 18.74], [0.854, 1.126, 19.607], [9.449, 0.409, 20.16], [4.264, 0.238, 22.248], [5.633, 0.241, 23.721], [0.43, 5.492, 21.766], [8.401, 1.988, 21.959], [5.633, 7.24, 23.724], [3.118, 3.39, 17.812], [0.43, 8.99, 21.765], [4.878, 2.333, 17.627], [7.953, 6.672, 15.704], [6.93, 5.486, 23.35], [5.68, 8.99, 21.766], [9.872, 4.14, 15.773], [1.22, 9.716, 19.08], [8.075, 3.736, 23.773], [3.121, 8.963, 19.564], [6.275, 8.709, 14.359], [2.812, 4.681, 13.866], [7.06, 8.846, 19.505], [1.307, 7.202, 17.195], [1.85, 9.209, 15.587], [8.362, 3.237, 9.637], [9.731, 5.884, 18.122], [3.842, 8.837, 17.832], [3.946, 5.31, 17.998], [4.219, 9.663, 15.815], [3.653, 7.398, 15.42], [5.525, 6.488, 16.886], [2.956, 0.427, 12.124], [5.14, 1.201, 12.082], [6.812, 0.685, 19.506], [4.536, 7.831, 13.026], [9.738, 1.54, 15.789], [6.729, 0.15, 13.466], [2.188, 3.764, 16.082], [6.473, 4.368, 16.168]]}, "structure_after_r2SCAN": {"cell_angstrom": [10.5, 10.5, 29.0], "elements": "O Si Si O O Si Si O O Si O O Si O O O O O Si O O O O O O O O O Si O O Si O O O Si Si O O O Si O O O Si O O Si O O Si Si Si O Si O O O O Si O O Si Si Si O Si Si O O O O O O Hf O Hf Hf O O O O Hf Hf O Hf O O O O O O Hf Hf O O Hf Hf O O Hf O O Hf Hf O O O O Hf Hf O O Hf O O Hf O O O O O Hf O O Hf O Hf O Hf O O O O Hf O O O Hf O O O O Hf O Pr Pr O O O O O O Dy O Pr Dy O O Dy Pr Dy O O", "tags": "01110100000101101000111101010101000000001111011110100011100101011101100111221122212122111222121122112212222111121121112212121211122222121122112111111111111111111111", "positions_angstrom": [[0.079, 10.281, 7.578], [6.103, 5.04, 12.615], [5.893, 6.272, 9.817], [1.069, 3.554, 9.743], [1.404, 2.57, 7.374], [6.933, 3.589, 8.915], [5.028, 10.358, 6.942], [2.867, 2.865, 5.264], [10.083, 4.404, 7.598], [9.795, 4.608, 5.986], [2.537, 8.238, 8.346], [5.661, 6.113, 11.483], [1.362, 2.436, 5.753], [8.918, 9.065, 11.625], [3.921, 9.242, 10.825], [9.0, 10.304, 5.419], [7.534, 7.047, 10.257], [5.268, 10.115, 8.522], [1.043, 3.939, 8.174], [8.203, 4.44, 5.635], [8.564, 9.201, 9.057], [5.19, 5.532, 13.864], [9.996, 2.769, 11.714], [0.558, 8.96, 10.009], [4.459, 1.349, 6.639], [0.833, 10.235, 12.294], [0.972, 0.906, 5.362], [2.87, 6.484, 12.256], [0.024, 10.211, 5.941], [5.726, 0.738, 14.844], [4.045, 9.175, 6.409], [5.944, 2.298, 11.33], [6.815, 3.069, 7.418], [0.403, 8.743, 5.419], [2.076, 5.134, 7.779], [9.358, 0.05, 8.63], [3.682, 5.298, 8.001], [0.218, 3.483, 5.226], [10.279, 6.094, 5.537], [7.656, 1.917, 5.3], [1.399, 6.427, 11.618], [0.438, 7.56, 12.245], [5.376, 7.712, 9.27], [2.174, 2.644, 12.084], [0.621, 7.326, 6.16], [4.309, 5.466, 9.489], [5.473, 3.57, 12.255], [5.182, 9.184, 9.839], [6.533, 9.428, 10.831], [2.228, 7.192, 5.949], [0.075, 9.029, 11.605], [4.264, 2.882, 6.11], [7.805, 0.562, 6.164], [8.265, 0.832, 7.709], [8.879, 2.198, 10.693], [5.847, 2.738, 9.794], [6.723, 5.16, 8.959], [6.435, 10.212, 6.16], [4.238, 3.925, 7.368], [2.133, 7.479, 15.42], [4.31, 6.599, 7.248], [1.322, 6.525, 10.008], [3.308, 7.849, 6.958], [0.948, 3.401, 11.343], [1.132, 7.801, 9.013], [9.618, 0.963, 9.94], [7.058, 3.302, 5.847], [7.918, 8.565, 10.398], [0.946, 4.894, 12.044], [5.545, 3.432, 5.231], [0.199, 7.421, 7.744], [7.67, 4.87, 12.853], [1.567, 6.031, 14.72], [3.843, 9.675, 13.498], [4.321, 3.363, 21.817], [0.439, 3.366, 23.291], [0.861, 4.944, 16.432], [7.99, 8.417, 15.558], [5.737, 5.118, 21.334], [3.207, 5.113, 21.529], [2.881, -0.138, 23.34], [8.052, 1.215, 16.876], [6.985, 1.612, 22.917], [8.496, 5.121, 19.1], [8.458, 5.114, 21.529], [6.986, 8.612, 22.918], [9.143, 8.506, 17.298], [4.206, -0.175, 19.72], [8.002, 2.387, 14.468], [8.13, 6.862, 23.341], [5.69, 3.366, 23.289], [5.734, 1.616, 21.332], [5.37, 1.63, 19.218], [1.736, 8.611, 22.919], [10.355, 1.531, 17.77], [8.637, 10.022, 14.531], [1.736, 5.112, 22.92], [4.322, 6.863, 21.818], [7.54, 1.789, 11.578], [1.705, 4.238, 18.17], [1.736, 1.612, 22.917], [0.44, -0.134, 23.291], [9.348, 3.319, 19.682], [9.573, 3.363, 21.817], [9.572, 6.865, 21.818], [0.439, 6.868, 23.293], [0.485, 1.617, 21.334], [9.247, 6.953, 19.716], [6.989, 6.137, 18.404], [8.475, 1.582, 18.849], [0.159, 7.639, 18.34], [3.208, 8.612, 21.529], [6.911, 2.912, 18.844], [3.092, 5.307, 19.318], [8.131, -0.138, 23.34], [4.061, 3.343, 19.636], [8.253, 4.504, 14.712], [6.443, 8.566, 16.757], [2.88, 6.86, 23.342], [3.207, 1.615, 21.528], [1.814, 6.889, 19.376], [8.458, 8.614, 21.529], [6.593, 2.098, 15.949], [2.882, 3.362, 23.343], [4.321, 6.898, 19.723], [9.571, -0.136, 21.816], [2.514, 1.458, 18.246], [0.946, 0.795, 19.188], [9.534, 0.017, 19.731], [4.321, -0.136, 21.816], [5.689, -0.133, 23.29], [0.487, 5.118, 21.335], [8.458, 1.614, 21.527], [5.689, 6.866, 23.293], [3.225, 3.055, 17.374], [0.486, 8.616, 21.333], [4.921, 1.91, 17.192], [8.076, 6.444, 15.282], [6.986, 5.112, 22.919], [5.736, 8.616, 21.334], [10.048, 3.865, 15.372], [1.321, 9.38, 18.69], [8.132, 3.362, 23.342], [3.198, 8.585, 19.184], [6.338, 8.538, 14.076], [3.003, 4.479, 13.552], [7.242, 8.474, 19.078], [1.4, 6.965, 16.846], [1.882, 9.04, 15.325], [8.374, 3.268, 9.615], [9.848, 5.569, 17.682], [3.939, 8.454, 17.474], [4.04, 4.989, 17.548], [4.39, 9.528, 15.606], [3.762, 7.317, 15.083], [5.607, 6.244, 16.444], [2.958, 0.316, 12.013], [5.104, 1.084, 11.875], [6.867, 0.295, 19.116], [4.563, 7.751, 12.866], [9.868, 1.273, 15.404], [6.883, -0.046, 13.154], [2.348, 3.485, 15.634], [6.685, 4.135, 15.898]]}, "notes_on_the_results": {"known_limit": "Where our DFT code holds a lanthanide's 4f shell in the core, it uses pslibrary's PAW files with an added f projector. That projector was set by agreement with VASP, so a repeat in VASP isn't wholly independent. "}, "run_times": ["melt and quench of 2 cells with the learned potential PET-MAD, 64 runs (164 atoms): 3,172 to 6,674 s each on 4 vCPUs (AMD EPYC, Intel Xeon).", "r²SCAN relaxation in our DFT code, 128 runs (164 atoms): 151 to 1,107 s each on 16 vCPUs (AMD EPYC, Intel Xeon).", "HSE06 single point in our DFT code, 4 runs (164 atoms): 592 to 872 s each on 16 vCPUs (AMD EPYC, Intel Xeon)."]}